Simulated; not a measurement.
{"formula": "KUBS4", "space_group": "P2_1/m", "property": "electric field gradients and quadrupole couplings", "method": {"name": "r²SCAN", "program": "dft", "known_error": "In our tests on 74 crystals, none a known magnet or with a U, 83 quadrupole couplings lay typically 10% from the measured ones, but small ones can be far off, and in four salts with nearly degenerate d orbitals Fe's Mössbauer splittings were mostly 1.6 to 3 times too large."}, "notes": ["The gradients are for atoms at rest. Vzz is the tensor's principal value of largest size. A coupling is the size of eQVzz/h, for the isotope's tabulated quadrupole moment Q (Stone, IAEA, INDC(NDS)-0833, 2021). A site's number counts its element's sites in the structure's order.", "Spin–orbit coupling is left out, which can move the gradients at and beside U. In our tests it moved some heavy elements' by next to nothing, and Bi's in Bi₂Se₃ by over half.", "The gradients are those of the magnetic state, whose order, uneven filling of the orbitals or slight distortion can give a site a gradient or an asymmetry that the structure's symmetry forbids. Where it makes a site's atoms differ, the largest is given. An NQR line leaves out the hyperfine field of that order, which would split it.", "The remaining notes are on the crystal's structure and ground state.", "A partly filled 5f shell has several states in r²SCAN, and a calculation can end in one that is up to 0.1 eV per atom above the lowest, with another gap and another ranking of the magnetic orders.", "The ground state's moments on uranium are the spins alone, without the orbital moments that spin–orbit coupling brings. The real moments on uranium, and their order, may be quite different, or they may vanish.", "r²SCAN puts the filled 5f levels of uranium too high and the empty ones too low, so the real gap may be much wider than r²SCAN's.", "r²SCAN can choose the wrong magnetic order, or give one to a crystal that really has none."], "caution": "The crystal's structure or ground state is in some doubt; see the notes after the results.", "values": {"sites": {"K": {"Vzz_1e21_V_per_m2": 1.28, "asymmetry": 0.45, "isotope": "39K", "quadrupole_coupling_size_MHz": 1.86, "highest_NQR_line_MHz": 0.961}, "U": {"Vzz_1e21_V_per_m2": null}, "B": {"Vzz_1e21_V_per_m2": 0.27, "asymmetry": 0.48, "Vzz_axis": "at 63° to its shortest bond (to S)", "isotope": "11B", "quadrupole_coupling_size_MHz": 0.262, "highest_NQR_line_MHz": 0.136}, "S1": {"Vzz_1e21_V_per_m2": 8.19, "asymmetry": 0.16, "isotope": "33S", "quadrupole_coupling_size_MHz": 13.8, "highest_NQR_line_MHz": 6.9}, "S2": {"Vzz_1e21_V_per_m2": 11.0, "asymmetry": 0.2, "isotope": "33S", "quadrupole_coupling_size_MHz": 18.4, "highest_NQR_line_MHz": 9.26}, "S3": {"Vzz_1e21_V_per_m2": 8.1, "asymmetry": 0.14, "isotope": "33S", "quadrupole_coupling_size_MHz": 13.6, "highest_NQR_line_MHz": 6.82}}}, "structure": {"cell": {"a": 6.082, "b": 6.296, "c": 8.668, "beta": 108.2}, "sites": [["K", "2e", 0.2276, 0.25, 0.437], ["U", "2e", 0.2581, 0.25, 0.9454], ["B", "2e", 0.708, 0.25, 0.8244], ["S", "2e", 0.8899, 0.25, 0.0562], ["S", "2e", 0.8931, 0.25, 0.679], ["S", "4f", 0.4936, 0.506, 0.2146]], "relaxed_in": "r²SCAN", "starting_structure": "a calculated one from the Alexandria database"}, "ground_state": {"method": "r²SCAN", "program": "dft", "energy_above_hull_meV_per_atom": 4, "magnetic_order": "ferromagnetic", "kind_of_order_is_decided_in_this_method": false}, "notes_on_the_results": {"notes": ["In 10²¹ V/m², Vzz comes out as −18.4 (asymmetry 0.10) at U. That isn't given as a value, since the f shell may be partly filled, and this calculation can't be relied on for which of its orbitals are filled.", "By Löwdin's projections, B's p orbital along the axis of Vzz holds 0.76 electrons, and the two across it 0.78 each on average. These counts move charge from anions to cations, so they compare only between sites with like neighbours, and to about 0.03 electron. In our tests an imbalance of under 0.2 electron followed the gradient poorly.", "The remaining notes are on the crystal's structure and ground state.", "The magnetic order is undecided, since the lowest states are too close to rank with confidence."]}, "run_times": {"this_property": ["r²SCAN single point with electric field gradients (14 atoms, 120 k-points, spin-polarised): 34 s on 16 vCPUs (Intel Xeon).", "r²SCAN single point (14 atoms, 120 k-points, spin-polarised): 44 s on 16 vCPUs (Intel Xeon).", "Together these used 21 vCPU-minutes."]}}